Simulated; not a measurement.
{"formula": "Fe2Co2NiIrAl2", "space_group": "P-4m2", "property": "optical response and colour of a metal", "method": {"name": "r²SCAN", "program": "dft", "known_error": "In our tests on 21 metals, its reflectance near 633 nm missed the measured one by 4 percentage points in the median, but by 19 to 28 in copper, TiN and AuAl₂, and in an earlier test by 38 in VN."}, "notes": ["The spectrum is that of independent particles, without local fields or spin–orbit coupling. The free electrons' damping isn't calculated, but taken as 0.1 eV. The transitions between bands are smeared by 0.1 eV, and their lifetimes, which would smooth peaks and dips, are left out.", "A reflectance is a flat surface's at normal incidence, and the colour is that of its mirror reflection in daylight. They and ε are means over polarisations. The film is free-standing and has that mean ε, and the sunlight is AM1.5G. The sphere is far smaller than the wavelength, and a value for a range is a mean over photon energy.", "These are the figures of the magnetic order that is given, and can change much with that order. The plasma energy and colour can be far off if the moments are false.", "The lowest plasmon is taken as the first energy at which ε₁ rises through zero with an ε₂ under 2, or under 5 if that zero is sharp. The strongest peak of energy loss can lie far higher. Over 8 eV ε₁ often grazes zero, so the plasmon can be many eV wide, and another zero could have counted. Its energy hasn't been tested against measurement.", "The remaining notes are on the crystal's structure and ground state.", "r²SCAN puts the magnetic metals Cr, Fe and Co too low in energy beside many of their compounds, so one that has been made can seem unstable, most of all where that element is among its competing phases.", "r²SCAN can give a metal moments that are too large, or that the real one lacks, and can choose the wrong order."], "values": {"unscreened_plasma_energy_of_free_electrons_eV": 5.18, "least_unscreened_plasma_energy_over_polarisations_eV": 4.74, "polarisation_of_plasmon_and_onset": "across c", "lowest_plasmon_eV": 18.46, "interband_onset_eV": null, "reflectance_percent": {"450 nm": 59, "550 nm": 55, "633 nm": 53, "650 nm": 52}, "permittivity_at_633_nm": {"ε1": 8.7, "ε2": 24}, "interband_ε2": {"0.5 eV": 51, "0.75 eV": 26, "1 eV": 15, "1.25 eV": 11, "1.5 eV": 12, "2 eV": 24, "3 eV": 14, "5 eV": 6.5}, "colour_CIELAB": {"L*": 79, "a*": -2, "b*": -3, "C*": 4}, "sunlight_absorbed_by_an_opaque_piece_percent": 42, "daylight_through_a_10_nm_film_percent": 17, "width_of_hyperbolic_range_eV": 0.0, "absorption_of_a_small_sphere_in_water_um2_per_um3": {"400 to 700 nm": 12, "700 to 1350 nm": 7.5}, "mean_interband_ε2_from_800_to_2500_nm": 20}, "structure": {"cell": {"a": 4.105, "c": 5.802}, "sites": [["Fe", "2g", 0, 0.5, 0.2416], ["Co", "1a", 0, 0, 0], ["Co", "1c", 0.5, 0.5, 0.5], ["Ni", "1b", 0.5, 0.5, 0], ["Ir", "1d", 0, 0, 0.5], ["Al", "2g", 0, 0.5, 0.7557]], "relaxed_in": "r²SCAN", "starting_structure": "a calculated one from the Open Quantum Materials Database"}, "ground_state": {"method": "r²SCAN", "program": "dft", "energy_above_hull_meV_per_atom": 79, "magnetic_order": "ferromagnetic"}, "notes_on_the_results": {"notes": ["The free electrons' plasma energy is 5.18 eV (5.4 across c and 4.7 along c). The plasmon is given for light polarised across c, where the crystal conducts best. That polarisation's ε₁ first rises through zero at 1.36 eV, but with an ε₂ of 11 that is too damped to count as a plasmon. The lowest zero that is sharp, or has little loss, is the plasmon at 18.46 eV.", "Up to 8 eV, the mean ε₂ of the transitions between bands has a local peak of 26 at 2.3 eV. For light polarised across c, the ε₂ of the transitions between bands is already over 1 at 0.3 eV, the lowest energy that is looked at, so no onset is given. A clear window, in which it stays under 1 just above the plasmon, is looked for only where the plasmon lies under 5 eV.", "At 633 nm, depending on the polarisation, it reflects 54% across c and 51% along c, a contrast of 3 points.", "Between 0.5 and 5 eV, a small sphere of it in water absorbs with its most prominent peak at 1.31 eV, where its cross-section for each volume is 12 μm² per μm³ and ε is −2.2 + 11i for the polarisation that absorbs most. By 5 eV that cross-section has risen further, to 65. The sphere's plasmon needs ε₁ near −3.5 and a small ε₂.", "From 5.10 eV to 5.37 eV, ε₁ is negative for one polarisation and positive for another, and that is the widest of several such stretches. But to count as hyperbolic it has to be larger in size than ε₂ in both, and no such range is 0.05 eV wide. Within that stretch it comes nearest at 5.24 eV, where ε is 0.13 + 6.5i across c and −0.13 + 6.7i along c."]}, "run_times": {"this_property": ["r²SCAN single point with independent-particle optics (8 atoms, 864 k-points, 124 bands, k·p interpolation between the k-points, spin-polarised): 5.5 min on 4 vCPUs (Intel Xeon)."]}}